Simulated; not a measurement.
{"material": "Ir(111) on Ga₂O₃(100) (β-gallia structure)", "family": "metal films on oxides and halides", "design": {"metal": "Ir(111)", "substrate": "Ga2O3(100)"}, "interface": "Ir(111) on Ga₂O₃(100) (β-gallia structure)", "metal_structure": "fcc", "model": "A clean film on a clean face, at 0 K. It is strained to a common cell with at least six of its atoms to a layer, and never to a smaller one or a multiple of that, even where the two lattices match, so it usually meets the face at many different sites. The work of adhesion is the work to part them, or twice the metal's surface energy if that is less. The contact angle follows from it by the Young–Dupré equation.", "method": "r²SCAN+rVV10 with PAW at 450 eV, in the DFT code. The learned potential PET-MAD searched for the face's reconstruction and the film's placing, and DFT relaxed the lowest that it found, with the ceramic's lower half held and the film's outer layers rigid. There is no dipole correction. Each material's crystal and surface energy, and an insulator's band edges, were calculated once beforehand, and aren't among this design's timed runs.", "check_against_measurements": {"summary": "The work of adhesion was compared with published wetting, mostly read at second hand (Harding 1970, Ogino 1973, Li 1992, Gladkikh 2015, and others). Nearly all is of liquid drops, whose works were divided by 0.78, the median ratio of the liquids' measured tensions to the calculated surface energies. On 46 pairs, changes were 0.73 J/m² off, against 0.84 for predicting none, but changes of substrate alone were no better than predicting none, and Fe, Co and Ni on silica came out about 1 J/m² too low. So the least change is supported only for a change of metal. A single contact angle, fitted to all pairs, does better, at 0.60. Pairs that reacted in the laboratory were left out, though some are allowed here, such as Ti on MgO. The angle was not scored, and the height and the barrier are unchecked. Three pairs that were found later, on Y₂O₃ and BaTiO₃, were missed by 0.4 to 0.6 J/m², and leave those figures nearly as they are. Only 16 of the listed crystals were compared, so the rest are unchecked, as are films of Sb, Bi and compounds.", "properties": {"work of adhesion": {"bar": "missed, with an error in a change of 0.73 J/m² where at most 0.45 was allowed, and 73% of signs right where 80% were needed", "least_change_taken_as_resolved": "0.8 J/m²"}}, "failed": {"a work of adhesion's change between two substrates": "an error in a change of 0.68 J/m², against a bar of 0.45 and 0.60 for predicting no change"}}, "warnings": ["A barrier below about 1 eV may be no barrier at all, since r²SCAN's Fermi level stops near its own conduction edge, which lies up to 0.8 eV below HSE06's."], "work_of_adhesion_J_per_m2": 0.93, "work_to_part_J_per_m2": 0.93, "work_to_part_before_sides_relax_J_per_m2": 1.32, "work_to_part_by_PET_MAD_J_per_m2": 0.5, "given_back_as_sides_relax_J_per_m2": {"film": 0.07, "ceramic": 0.33}, "contact_angle_degrees": 133, "metal_surface_energy_J_per_m2": 2.91, "ceramic_surface_energy_mean_of_both_faces_J_per_m2": 0.88, "first_layer_above_highest_ceramic_atom_angstrom": 2.33, "first_layer_to_nearest_ceramic_atom": {"Ir–O": {"least_angstrom": 2.34, "mean_angstrom": 2.75, "film_atoms": 8, "film_atoms_near_the_least": 4, "near_means_within_angstrom": 0.35}, "Ir–Ga": {"least_angstrom": 2.47, "mean_angstrom": 3.14, "film_atoms": 8, "film_atoms_near_the_least": 1, "near_means_within_angstrom": 0.35}}, "in_the_top_angstrom_of_a_cell_of_the_bare_face": "2 O and 2 Ga", "area_angstrom2": 52.7, "film_principal_strains": [0.0685, -0.0314], "angle_as_laid_between_film_shortest_in_plane_bond_and_face_shortest_repeat_degrees": 32.5, "k_mesh": [4, 3, 1], "electron_barrier_with_HSE06_edges_eV": 0.92, "ceramic_HSE06_gap_on_its_mesh_eV": 4.26, "barrier_range_over_the_middle_atoms_eV": 0.6, "barrier_definition": "The bulk's HSE06 conduction edge, lined up on the electrostatic potential at the slab's middle atoms, less the slab's r²SCAN+rVV10 Fermi level. The range is the span of those atoms' line-ups. That span is between single sites of a thin, relaxed slab, and isn't the mean's error. In 173 test designs the innermost atoms alone moved the mean by at most about 0.25 eV.", "bulk_HSE06_and_r2SCAN_edges_seconds_on_16_CPUs": 66, "crystals": ["Ga₂O₃ is indexed in C2/m, with a = 12.210 Å, b = 3.032 Å, c = 5.794 Å, β = 103.8°, as DFT relaxed it."], "structure_relaxed_by_PET_MAD": {"cell_angstrom": [[0.0, 5.794, 0.0], [-9.097, 0.0, 0.0], [0.0, 0.0, 30.031]], "elements": ["O", "O", "O", "O", "O", "O", "Ga", "Ga", "Ga", "Ga", "Ga", "Ga", "O", "O", "O", "O", "O", "O", "Ga", "Ga", "Ga", "Ga", "Ga", "Ga", "O", "O", "O", "O", "O", "O", "O", "O", "O", "O", "O", "O", "Ga", "Ga", "Ga", "Ga", "Ga", "Ga", "O", "O", "O", "O", "O", "O", "Ga", "Ga", "Ga", "Ga", "Ga", "Ga", "O", "O", "O", "O", "O", "O", "Ir", "Ir", "Ir", "Ir", "Ir", "Ir", "Ir", "Ir", "Ir", "Ir", "Ir", "Ir", "Ir", "Ir", "Ir", "Ir", "Ir", "Ir", "Ir", "Ir", "Ir", "Ir", "Ir", "Ir", "Ir", "Ir", "Ir", "Ir", "Ir", "Ir", "Ir", "Ir"], "positions_angstrom": [[-6.066, 5.622, 5.5], [-3.034, 5.622, 5.5], [-0.001, 5.622, 5.5], [-6.063, 3.113, 5.521], [-3.031, 3.113, 5.521], [-9.095, 3.113, 5.521], [-4.549, 4.37, 5.765], [-1.517, 4.37, 5.765], [-7.582, 4.37, 5.765], [-6.063, 1.465, 6.404], [-3.031, 1.465, 6.404], [-9.096, 1.465, 6.404], [-4.548, 1.456, 7.475], [-1.515, 1.456, 7.475], [-7.58, 1.456, 7.475], [-4.548, 4.403, 7.658], [-1.515, 4.403, 7.658], [-7.58, 4.403, 7.658], [-6.064, 4.366, 8.669], [-3.032, 4.366, 8.669], [-9.096, 4.366, 8.669], [-4.548, 1.556, 9.451], [-1.516, 1.556, 9.451], [-7.581, 1.556, 9.451], [-6.064, 2.764, 9.529], [-3.032, 2.764, 9.529], [0.0, 2.764, 9.529], [-6.064, 0.158, 9.618], [-3.032, 0.158, 9.618], [0.0, 0.158, 9.618], [-4.548, 1.318, 11.462], [-1.481, 1.334, 11.488], [-7.612, 1.333, 11.489], [-4.548, 4.534, 11.543], [-1.482, 4.518, 11.576], [-7.615, 4.518, 11.574], [-6.081, 5.725, 11.599], [-3.018, 5.724, 11.597], [-0.0, 5.749, 11.631], [-4.546, 2.918, 12.384], [-1.469, 2.917, 12.458], [-7.625, 2.918, 12.457], [-6.075, 2.896, 13.423], [-3.019, 2.895, 13.425], [-9.096, 2.888, 13.633], [-6.101, 0.051, 13.538], [-2.997, 0.052, 13.533], [0.001, 0.04, 13.676], [-4.547, 0.034, 14.502], [-1.549, 0.019, 14.653], [-7.548, 0.022, 14.662], [-6.004, 2.922, 15.322], [-3.088, 2.917, 15.328], [-9.093, 2.922, 15.594], [-4.545, 4.212, 15.388], [-1.652, 4.222, 15.633], [-7.448, 4.224, 15.636], [-4.544, 1.64, 15.422], [-1.677, 1.58, 15.676], [-7.423, 1.584, 15.678], [-4.538, 5.763, 18.014], [-11.308, 4.386, 17.933], [-9.055, 5.736, 18.082], [-6.802, 4.311, 17.936], [-4.528, 8.646, 18.01], [-11.291, 7.134, 17.928], [-9.102, 8.675, 18.086], [-6.819, 7.209, 17.94], [-5.265, 7.203, 20.122], [-12.052, 5.766, 20.119], [-9.79, 7.203, 20.202], [-7.506, 5.761, 20.191], [-5.26, 4.302, 20.114], [-12.06, 8.655, 20.15], [-9.792, 4.311, 20.212], [-7.516, 8.654, 20.194], [-5.952, 8.654, 22.318], [-3.678, 7.206, 22.318], [-10.501, 8.654, 22.318], [-8.226, 7.206, 22.318], [-5.952, 5.757, 22.318], [-3.678, 4.308, 22.318], [-10.501, 5.757, 22.318], [-8.226, 4.308, 22.318], [-4.436, 5.757, 24.531], [-11.259, 4.308, 24.531], [-8.985, 5.757, 24.531], [-6.71, 4.308, 24.531], [-4.436, 8.654, 24.531], [-11.259, 7.205, 24.531], [-8.985, 8.654, 24.531], [-6.71, 7.205, 24.531]]}, "structure_relaxed_by_DFT": {"cell_angstrom": [[0.0, 5.794, 0.0], [-9.097, 0.0, 0.0], [0.0, 0.0, 30.031]], "elements": ["O", "O", "O", "O", "O", "O", "Ga", "Ga", "Ga", "Ga", "Ga", "Ga", "O", "O", "O", "O", "O", "O", "Ga", "Ga", "Ga", "Ga", "Ga", "Ga", "O", "O", "O", "O", "O", "O", "O", "O", "O", "O", "O", "O", "Ga", "Ga", "Ga", "Ga", "Ga", "Ga", "O", "O", "O", "O", "O", "O", "Ga", "Ga", "Ga", "Ga", "Ga", "Ga", "O", "O", "O", "O", "O", "O", "Ir", "Ir", "Ir", "Ir", "Ir", "Ir", "Ir", "Ir", "Ir", "Ir", "Ir", "Ir", "Ir", "Ir", "Ir", "Ir", "Ir", "Ir", "Ir", "Ir", "Ir", "Ir", "Ir", "Ir", "Ir", "Ir", "Ir", "Ir", "Ir", "Ir", "Ir", "Ir"], "positions_angstrom": [[-6.066, 5.622, 5.5], [-3.034, 5.622, 5.5], [-0.001, 5.622, 5.5], [-6.063, 3.113, 5.521], [-3.031, 3.113, 5.521], [-9.095, 3.113, 5.521], [-4.549, 4.37, 5.765], [-1.517, 4.37, 5.765], [-7.582, 4.37, 5.765], [-6.063, 1.465, 6.404], [-3.031, 1.465, 6.404], [-9.096, 1.465, 6.404], [-4.548, 1.456, 7.475], [-1.515, 1.456, 7.475], [-7.58, 1.456, 7.475], [-4.548, 4.403, 7.658], [-1.515, 4.403, 7.658], [-7.58, 4.403, 7.658], [-6.064, 4.366, 8.669], [-3.032, 4.366, 8.669], [-9.096, 4.366, 8.669], [-4.548, 1.556, 9.451], [-1.516, 1.556, 9.451], [-7.581, 1.556, 9.451], [-6.064, 2.764, 9.529], [-3.032, 2.764, 9.529], [0.0, 2.764, 9.529], [-6.064, 0.158, 9.618], [-3.032, 0.158, 9.618], [0.0, 0.158, 9.618], [-4.55, 1.32, 11.433], [-1.486, 1.337, 11.462], [-7.611, 1.338, 11.462], [-4.551, 4.529, 11.499], [-1.485, 4.52, 11.548], [-7.613, 4.52, 11.548], [-6.078, 5.723, 11.601], [-3.022, 5.722, 11.599], [-0.0, 5.75, 11.64], [-4.551, 2.922, 12.364], [-1.471, 2.922, 12.447], [-7.628, 2.923, 12.448], [-6.073, 2.898, 13.39], [-3.028, 2.897, 13.385], [-9.098, 2.888, 13.591], [-6.09, 0.059, 13.51], [-3.013, 0.059, 13.505], [0.001, 0.049, 13.635], [-4.55, 0.044, 14.505], [-1.554, 0.029, 14.621], [-7.546, 0.035, 14.632], [-6.013, 2.931, 15.294], [-3.085, 2.93, 15.288], [-9.097, 2.939, 15.581], [-4.548, 4.214, 15.354], [-1.653, 4.221, 15.551], [-7.449, 4.225, 15.559], [-4.55, 1.657, 15.393], [-1.683, 1.592, 15.618], [-7.425, 1.6, 15.626], [-4.547, 5.789, 17.976], [-11.342, 4.388, 17.925], [-9.056, 5.666, 18.014], [-6.796, 4.277, 17.904], [-4.514, 8.604, 17.961], [-11.284, 7.131, 17.892], [-9.124, 8.721, 18.05], [-6.854, 7.231, 17.92], [-5.264, 7.209, 20.081], [-12.06, 5.775, 20.076], [-9.778, 7.176, 20.122], [-7.499, 5.756, 20.123], [-5.245, 4.288, 20.057], [-12.045, 8.643, 20.086], [-9.798, 4.338, 20.163], [-7.516, 8.654, 20.127], [-5.946, 8.652, 22.258], [-3.672, 7.204, 22.258], [-10.494, 8.652, 22.258], [-8.22, 7.204, 22.258], [-5.946, 5.755, 22.258], [-3.672, 4.307, 22.258], [-10.494, 5.755, 22.258], [-8.22, 4.307, 22.258], [-4.43, 5.755, 24.472], [-11.252, 4.306, 24.472], [-8.978, 5.755, 24.472], [-6.704, 4.306, 24.472], [-4.43, 8.652, 24.472], [-11.252, 7.204, 24.472], [-8.978, 8.652, 24.472], [-6.704, 7.204, 24.472]]}, "run_times": ["search of a film's placings with PET-MAD (92 atoms): 77 s on 16 vCPUs (AMD EPYC).", "r²SCAN+rVV10 relaxation of a slab, 5 runs (32 to 92 atoms): 19 to 224 s each on 16 vCPUs (AMD EPYC).", "r²SCAN+rVV10 levels of a slab (92 atoms): 58 s on 16 vCPUs (AMD EPYC)."]}